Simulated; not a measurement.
{"material": "amorphous Sc₀.₉Si₀.₁O₁.₅₅ on 3C-SiC", "family": "amorphous insulators on silicon, germanium and other cubic channels", "design": {"channel": "3C-SiC", "host": "Sc", "guest": "Si", "share": 0.1, "nitrogen": 0}, "what": "one cell of amorphous Sc₀.₉Si₀.₁O₁.₅₅", "formula": "Sc38O65Si4", "method": "Quenched from the melt with the learned potential PET-MAD, which also gave the vibrations, and relaxed with its cell in r²SCAN (our DFT code). The gap with vibrations is from one snapshot, so its difference from the gap at rest is noisy. A gap is at Γ. It passes over one filled level for every 20 anions, and up to as many empty ones that are spread over fewer than ten atoms. Our DFT code is version 0.2.0, and VASP is version 6.6.1, in our patched build r10. PET-MAD gives forces in two ways, as the gradient of its energy and by a quicker direct prediction, which needn't agree with it. This cell was quenched with the gradient, and the glasses in the method's own check against measurements with the direct forces. The optical permittivity is from r²SCAN in VASP.", "check_against_measurements": {"summary": "This method failed its check, against internal photoemission from one group on 12 channels and photoemission from seven groups on silicon. Between channels, a change in the insulator's conduction edge over the channel's valence edge was 0.68 eV off (root mean square), where 0.5 was allowed and predicting no change gives 0.70. A change of insulator was 0.69 eV off for electrons, against 0.64, and 0.87 for holes, against 0.92. Without silica, both were about twice as far off as predicting no change. Against internal photoemission, the conduction edges of insulators other than silica lay 0.5 eV too low on silicon, on average, and 0.5 eV too high on germanium. Barriers for holes were 0.7 eV too high on average, and Al₂O₃'s and HfO₂'s on silicon 0.9 to 2.3 eV too high. Nine of the alloy channels weren't compared, SiGe among them. The channel's gap, which the barrier for electrons subtracts, is unchecked, as are the density, the permittivity and the bonds.", "properties": {}}, "caveats": ["By our own rule, a cell is partly crystallised if its cations' strongest Bragg peak is over half a perfect crystal's. Glassy ones have 0.15 to 0.4 of it, and some lie between.", "The hybrid's gaps of these glasses can miss those of real films by about 2 eV either way. Silica's is 9.9 eV against a measured 8.9 (Afanas'ev and Stesmans, 2000)."], "quench_ps": 14.1, "partly_crystallised": false, "density_g_cm3": 3.591, "optical_permittivity_zz": 3.906, "gap_ev": {"r2scan": 4.342, "hse06": 5.529, "dielectric_dependent_pbe0": 6.349, "dielectric_dependent_pbe0_with_vibrations": 6.063}, "cations": {"Sc": {"anions_around": 5.842, "median_bond_angstrom": 2.113}, "Si": {"anions_around": 4.0, "median_bond_angstrom": 1.626}}, "largest_force_left_ev_angstrom": 0.015, "structure_from_learned_potential": {"lattice_angstrom": [[11.003, 0.0, 0.0], [0.0, 11.003, 0.0], [0.0, 0.0, 11.003]], "sites_fractional": [["O", 0.8815, 0.0879, 0.3685], ["Si", 0.927, 0.49, 0.4215], ["O", 0.9305, 0.4613, 0.0908], ["O", 0.4104, 0.6336, 0.9619], ["O", 0.7686, 0.3939, 0.8579], ["O", 0.4433, 0.7383, 0.2147], ["Sc", 0.6059, 0.6009, 0.6364], ["Sc", 0.3923, 0.3323, 0.2683], ["Sc", 0.3514, 0.1403, 0.0504], ["Sc", 0.0695, 0.6937, 0.3512], ["Sc", 0.1917, 0.9158, 0.1177], ["Sc", 0.0518, 0.8141, 0.8325], ["Sc", 0.7995, 0.5498, 0.1789], ["O", 0.4639, 0.4672, 0.6237], ["O", 0.2474, 0.8453, 0.8143], ["O", 0.2162, 0.2122, 0.75], ["Sc", 0.312, 0.6479, 0.1176], ["O", 0.6287, 0.5442, 0.0983], ["O", 0.624, 0.0839, 0.1386], ["Sc", 0.8418, 0.2601, 0.3299], ["O", 0.2073, 0.9207, 0.4569], ["O", 0.433, 0.2183, 0.5985], ["Sc", 0.5705, 0.8408, 0.5128], ["Sc", 0.6934, 0.8352, 0.7613], ["O", 0.6714, 0.6381, 0.7997], ["O", 0.4388, 0.1651, 0.3435], ["O", 0.5148, 0.7763, 0.687], ["O", 0.8082, 0.4623, 0.3405], ["O", 0.5161, 0.4302, 0.3791], ["Sc", 0.1319, 0.5606, 0.7202], ["Sc", 0.3412, 0.5355, 0.501], ["Sc", 0.9055, 0.7779, 0.5786], ["O", 0.6732, 0.216, 0.958], ["Sc", 0.3914, 0.7321, 0.8104], ["O", 0.5135, 0.3741, 0.8584], ["O", 0.4369, 0.9332, 0.421], ["O", 0.496, 0.2861, 0.1025], ["O", 0.694, 0.6952, 0.2533], ["Sc", 0.6692, 0.7401, 0.049], ["O", 0.2015, 0.7645, 0.2274], ["Si", 0.9219, 0.049, 0.7387], ["O", 0.0471, 0.2937, 0.9889], ["Sc", 0.3255, 0.0812, 0.4874], ["Sc", 0.8467, 0.5889, 0.8336], ["O", 0.3676, 0.9914, 0.1568], ["O", 0.6275, 0.9826, 0.6288], ["Si", 0.6447, 0.311, 0.8409], ["O", 0.9311, 0.1978, 0.7356], ["Sc", 0.05, 0.0144, 0.403], ["O", 0.7784, 0.877, 0.1152], ["O", 0.161, 0.1589, 0.4608], ["Sc", 0.5104, 0.0164, 0.2745], ["O", 0.9606, 0.8407, 0.4074], ["O", 0.8706, 0.769, 0.7637], ["Sc", 0.5002, 0.0908, 0.7119], ["O", 0.823, 0.654, 0.0037], ["O", 0.0518, 0.4953, 0.339], ["O", 0.2987, 0.6473, 0.6813], ["O", 0.9397, 0.613, 0.4976], ["O", 0.053, 0.997, 0.7828], ["O", 0.2704, 0.4127, 0.3677], ["Sc", 0.242, 0.0417, 0.8099], ["O", 0.6285, 0.87, 0.9281], ["O", 0.4804, 0.6763, 0.4504], ["O", 0.8872, 0.1272, 0.0518], ["O", 0.1586, 0.5597, 0.0968], ["O", 0.6522, 0.2348, 0.7171], ["Sc", 0.3353, 0.7959, 0.354], ["Sc", 0.4907, 0.4757, 0.0139], ["Sc", 0.3385, 0.3535, 0.7197], ["Sc", 0.752, 0.01, 0.0007], ["O", 0.7372, 0.301, 0.1676], ["O", 0.1928, 0.0635, 0.9976], ["Sc", 0.8364, 0.3415, 0.6546], ["Sc", 0.0832, 0.3114, 0.8137], ["O", 0.088, 0.0071, 0.2258], ["Sc", 0.1054, 0.4016, 0.1577], ["O", 0.01, 0.269, 0.2496], ["Sc", 0.5392, 0.5958, 0.284], ["O", 0.811, 0.0011, 0.8247], ["O", 0.9424, 0.3578, 0.4927], ["O", 0.8981, 0.9895, 0.6023], ["Sc", 0.1331, 0.3354, 0.4491], ["Si", 0.6289, 0.2249, 0.1033], ["O", 0.4012, 0.5015, 0.1727], ["Sc", 0.754, 0.0533, 0.496], ["O", 0.9684, 0.4476, 0.7322], ["O", 0.7182, 0.2295, 0.4739], ["O", 0.0354, 0.6306, 0.8685], ["O", 0.0779, 0.7527, 0.6522], ["O", 0.0748, 0.8223, 0.0136], ["O", 0.3432, 0.9962, 0.653], ["O", 0.7083, 0.4556, 0.5984], ["Sc", 0.864, 0.3076, 0.0126], ["O", 0.208, 0.4279, 0.5926], ["O", 0.2312, 0.6806, 0.4538], ["O", 0.9338, 0.6842, 0.2243], ["Sc", 0.237, 0.816, 0.6092], ["Sc", 0.0115, 0.6559, 0.0534], ["Sc", 0.0593, 0.1475, 0.1129], ["O", 0.2178, 0.4391, 0.8275], ["O", 0.6736, 0.9361, 0.3766], ["O", 0.2469, 0.2658, 0.1456], ["Sc", 0.5726, 0.3366, 0.5284], ["O", 0.4129, 0.1033, 0.8756], ["O", 0.7213, 0.7469, 0.5681], ["Sc", 0.8119, 0.8303, 0.283]]}, "structure_after_r2scan": {"lattice_angstrom": [[10.881, -0.261, -0.156], [-0.261, 10.996, -0.154], [-0.156, -0.154, 11.067]], "sites_fractional": [["O", 0.8878, 0.0954, 0.3795], ["Si", 0.9361, 0.4919, 0.4188], ["O", 0.9339, 0.46, 0.0997], ["O", 0.4339, 0.6468, 0.9666], ["O", 0.7711, 0.3984, 0.8652], ["O", 0.447, 0.7407, 0.2275], ["Sc", 0.6015, 0.6028, 0.6367], ["Sc", 0.3944, 0.3302, 0.2696], ["Sc", 0.3542, 0.1363, 0.0532], ["Sc", 0.0648, 0.7047, 0.352], ["Sc", 0.1862, 0.9158, 0.1197], ["Sc", 0.0526, 0.8136, 0.8332], ["Sc", 0.7963, 0.5503, 0.1798], ["O", 0.4633, 0.4653, 0.6164], ["O", 0.2541, 0.8494, 0.8209], ["O", 0.2144, 0.2128, 0.7518], ["Sc", 0.3207, 0.6549, 0.1149], ["O", 0.6238, 0.547, 0.0964], ["O", 0.6168, 0.0849, 0.134], ["Sc", 0.8464, 0.262, 0.3288], ["O", 0.2044, 0.918, 0.4541], ["O", 0.4339, 0.2157, 0.5978], ["Sc", 0.5725, 0.8377, 0.5065], ["Sc", 0.6963, 0.8472, 0.7501], ["O", 0.6623, 0.6453, 0.8093], ["O", 0.4428, 0.1632, 0.3413], ["O", 0.5141, 0.7806, 0.6783], ["O", 0.8172, 0.4554, 0.335], ["O", 0.5334, 0.4227, 0.371], ["Sc", 0.1355, 0.5595, 0.7238], ["Sc", 0.3312, 0.543, 0.51], ["Sc", 0.906, 0.7795, 0.5783], ["O", 0.6678, 0.2188, 0.956], ["Sc", 0.4074, 0.751, 0.8174], ["O", 0.5123, 0.3755, 0.856], ["O", 0.4385, 0.9348, 0.423], ["O", 0.4952, 0.2874, 0.102], ["O", 0.7043, 0.6744, 0.2928], ["Sc", 0.6555, 0.7134, 0.9948], ["O", 0.2002, 0.7638, 0.2253], ["Si", 0.9174, 0.047, 0.7463], ["O", 0.0473, 0.2947, 0.9909], ["Sc", 0.33, 0.0804, 0.4861], ["Sc", 0.8463, 0.5845, 0.8232], ["O", 0.3667, 0.9856, 0.1547], ["O", 0.6267, 0.9872, 0.6244], ["Si", 0.6441, 0.315, 0.8424], ["O", 0.926, 0.1954, 0.7375], ["Sc", 0.0526, 0.0152, 0.3984], ["O", 0.7488, 0.8545, 0.1052], ["O", 0.169, 0.1591, 0.459], ["Sc", 0.5115, 0.011, 0.2736], ["O", 0.9524, 0.8446, 0.4069], ["O", 0.8711, 0.769, 0.763], ["Sc", 0.5025, 0.0915, 0.7134], ["O", 0.8237, 0.6394, 0.9943], ["O", 0.0598, 0.5063, 0.3374], ["O", 0.3028, 0.6519, 0.6867], ["O", 0.9424, 0.6172, 0.4945], ["O", 0.0489, 0.9981, 0.79], ["O", 0.2783, 0.4129, 0.3725], ["Sc", 0.242, 0.0441, 0.8117], ["O", 0.6065, 0.8679, 0.9068], ["O", 0.4771, 0.67, 0.4552], ["O", 0.8811, 0.1251, 0.059], ["O", 0.1642, 0.5608, 0.0845], ["O", 0.6507, 0.2372, 0.7185], ["Sc", 0.3317, 0.7939, 0.3569], ["Sc", 0.4795, 0.471, 0.0146], ["Sc", 0.3374, 0.3529, 0.7156], ["Sc", 0.7406, 0.9996, 0.0072], ["O", 0.7398, 0.3018, 0.1669], ["O", 0.191, 0.0619, 0.9991], ["Sc", 0.8349, 0.3357, 0.6453], ["Sc", 0.083, 0.3113, 0.8157], ["O", 0.0833, 0.0091, 0.2234], ["Sc", 0.1107, 0.4091, 0.1598], ["O", 0.02, 0.2726, 0.2573], ["Sc", 0.5389, 0.5935, 0.2904], ["O", 0.8058, 0.0005, 0.8322], ["O", 0.9498, 0.3626, 0.4901], ["O", 0.8872, 0.9817, 0.6117], ["Sc", 0.1334, 0.3305, 0.4404], ["Si", 0.6269, 0.2259, 0.0996], ["O", 0.3946, 0.5017, 0.171], ["Sc", 0.7572, 0.0559, 0.4979], ["O", 0.9717, 0.4417, 0.7305], ["O", 0.7273, 0.2354, 0.4847], ["O", 0.0347, 0.6293, 0.8644], ["O", 0.0799, 0.7566, 0.654], ["O", 0.067, 0.8212, 0.0133], ["O", 0.3401, 0.9967, 0.6541], ["O", 0.7121, 0.4617, 0.6126], ["Sc", 0.8642, 0.3062, 0.0138], ["O", 0.2035, 0.4279, 0.5935], ["O", 0.2276, 0.6846, 0.4587], ["O", 0.9326, 0.6899, 0.217], ["Sc", 0.2424, 0.8176, 0.6126], ["Sc", 0.0111, 0.6502, 0.0501], ["Sc", 0.0634, 0.1505, 0.1127], ["O", 0.2257, 0.4419, 0.8279], ["O", 0.6747, 0.9355, 0.3728], ["O", 0.2471, 0.2625, 0.1466], ["Sc", 0.5724, 0.3363, 0.5249], ["O", 0.4145, 0.1052, 0.8782], ["O", 0.7189, 0.7479, 0.5733], ["Sc", 0.8031, 0.8233, 0.2762]]}, "run_times": ["r²SCAN and HSE06 on the channel's crystal in our DFT code (8 atoms): 9 s on 16 vCPUs (AMD EPYC).", "melt and quench of the insulator on the channel with PET-MAD, 10 runs (234 atoms): 559 to 1,504 s each on 16 vCPUs (AMD EPYC, Intel Xeon).", "r²SCAN relaxation of the stack in our DFT code, 10 runs (234 atoms): 95 to 248 s each on 16 vCPUs (AMD EPYC, Intel Xeon).", "melt, quench and vibrations of the glass with PET-MAD, on its energy's gradient, 6 runs (107 atoms): 3,267 to 3,553 s each on 4 vCPUs (AMD EPYC).", "r²SCAN relaxation of the glass in our DFT code, 6 runs (107 atoms): 120 to 359 s each on 16 vCPUs (AMD EPYC, Intel Xeon).", "levels of the glass in our DFT code, once with HSE06 and twice with dielectric-dependent PBE0, 6 runs (107 atoms): 250 to 1,252 s each on 16 vCPUs (AMD EPYC, Intel Xeon)."]}